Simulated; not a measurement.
{"formula": "HfCoPdZn", "space_group": "F-43m", "property": "plasma frequency and Fermi velocity", "method": {"name": "r²SCAN", "program": "The DFT code and BoltzTraP2 26.3.1", "known_error": "In our tests on 28 metals, its plasma frequencies missed the measured ones by 13% in the median and were mostly too high, most of all in the magnets Fe and FeSn, at 1.7 and 2.6 times the measured."}, "notes": ["BoltzTraP2 interpolated the bands from 168 irreducible k-points. The sums over the Fermi surface are at 300 K, without spin–orbit coupling, averaged over magnetic domains. The plasma frequency is Drude's, unscreened. All electrons are taken to have one mean free path λ, which isn't calculated. Correlations that make electrons heavier are left out.", "These are the figures of the magnetic order that is given, and can change much with that order.", "The remaining notes are on the crystal's structure and ground state.", "r²SCAN puts the magnetic metals Cr, Fe and Co too low in energy beside many of their compounds, so one that has been made can seem unstable, most of all where that element is among its competing phases.", "r²SCAN can give a metal moments that are too large, or that the real one lacks, and can choose the wrong order."], "caution": "The crystal's structure or ground state is in some doubt; see the notes after the results.", "values": {"plasma_frequency_eV": 3.89, "rms_fermi_velocity_1e5_m_per_s": 5.09, "resistivity_times_mean_free_path_1e-16_ohm_m2": 17.2}, "structure": {"cell": {"a": 6.209}, "sites": [["Hf", "4a", 0, 0, 0], ["Co", "4c", 0.25, 0.25, 0.25], ["Pd", "4d", 0.75, 0.75, 0.75], ["Zn", "4b", 0.5, 0.5, 0.5]], "relaxed_in": "r²SCAN", "starting_structure": "a calculated one from the Alexandria database"}, "ground_state": {"method": "r²SCAN", "program": "dft", "energy_above_hull_meV_per_atom": 47, "magnetic_order": "antiferromagnetic"}, "notes_on_the_results": {"notes": ["On their own k-mesh, these sums have 0.33 states per eV and atom at the Fermi level.", "The remaining notes are on the crystal's structure and ground state.", "The crystal's relaxation moved far from the starting structure.", "The crystal's relaxation began in space group I-4m2 with 4 atoms in the primitive cell, and ended within 0.03 Å of the higher symmetry of space group F-43m."]}, "run_times": {"this_property": ["r²SCAN single point with band energies, 3 runs (8 atoms, 720 k-points, spin-polarised): from 17 s (bands at 75 k-points) to 41 s (bands at 320 k-points) on 16 vCPUs (AMD EPYC), summing to 81 s.", "BoltzTraP2, band interpolation and Boltzmann transport, 2 runs (8 atoms, 14 bands): 9 s (75 irreducible k-points) and 11 s (168 irreducible k-points) on 4 vCPUs (AMD EPYC).", "Together these used 23 vCPU-minutes."]}}